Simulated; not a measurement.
{"formula": "Li2SnF6", "space_group": "P-31m", "property": "Bader charges", "method": {"name": "r²SCAN, with Bader's analysis of the density", "program": "our DFT code", "known_error": "In our tests on over 100 crystals, our DFT code's and VASP's mean charges of an element differed by 0.01 e in the median, and by about 0.3 e at most, in perchlorates, where our DFT code's match a calculation with all the electrons."}, "notes": ["A Bader charge is not an oxidation state: in a salt it's usually smaller, and in an alloy it also counts how the atoms share the space.", "Our own script averages the atoms' charges, and gives any maximum of the density on a bond between two like atoms of a non-metal or metalloid to those atoms.", "The values leave out spin–orbit coupling.", "The remaining notes are on the crystal's structure and ground state.", "The gap of a halide in r²SCAN is typically 25 to 35% too narrow, by our tests."], "caution": "The crystal's structure or ground state is in some doubt; see the notes after the results.", "structure": {"cell": {"a": 4.924, "c": 4.554}, "sites": [["Li", "2c", "1/3", "2/3", 0], ["Sn", "1b", 0, 0, 0.5], ["F", "6k", 0.3269, 0, 0.2466]], "relaxed_in": "r²SCAN", "starting_structure": "a calculated one from the Materials Project"}, "values": {"mean_charges_e": {"Li": 0.92, "Sn": 2.86, "F": -0.78}, "mean_basin_volumes_Å3": {"Li": 2.9, "Sn": 9.2, "F": 13.5}}, "ground_state": {"method": "r²SCAN", "program": "our DFT code", "energy_above_hull_meV_per_atom": 0, "magnetic_order": "none"}, "notes_on_the_results": {"notes": ["The remaining notes are on the crystal's structure and ground state.", "Learned potentials relaxed some other structures of this formula and put them higher, and DFT didn't calculate them, so one may still be lower."]}, "run_times": {"this_property": ["Our DFT code, r²SCAN single point with Bader charges (9 atoms, 8×8×8 k-mesh): 10 s on 4 vCPUs (Intel Xeon)."]}}